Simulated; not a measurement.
{"formula": "CeCr(AsO4)2", "space_group": "P-3", "property": "refractive index and optical absorption", "method": {"name": "r²SCAN+U by independent particles, moved to HSE06's gap, without excitons, local fields, phonons or spin–orbit coupling", "program": "dft", "known_error": "We have no test on magnets, and in our tests on 54 other crystals with direct gaps over 1.2 eV, it missed the refractive index measured below the gap by 3% on average."}, "notes": ["Spin–orbit coupling, which is left out, splits a partly filled f shell, and may change the gap and this spectrum markedly.", "The onsets share the error of HSE06's gap. In our tests on 44 magnetic insulators of 3d metals, HSE06 missed the measured gap, mostly an edge of absorption, by 0.7 eV on average, and was usually too wide.", "The remaining notes are on the crystal's structure and ground state.", "In our tests on oxides, the gap in r²SCAN with a U missed measured ones by 0.5 eV on average, and was about as often too wide as too narrow.", "r²SCAN+U can choose the wrong magnetic order, or give one to a crystal that really has none.", "With a U, an order of the d orbitals can distort a crystal far more than it really does."], "caution": "Some of these results are doubtful; see the notes after them.", "structure": {"cell": {"a": 5.051, "c": 6.92}, "sites": [["Ce", "1a", 0, 0, 0], ["Cr", "1b", 0, 0, 0.5], ["As", "2d", "1/3", "2/3", 0.2528], ["O", "2d", "1/3", "2/3", 0.0105], ["O", "6g", 0.0485, 0.3162, 0.3159]], "relaxed_in": "r²SCAN+U (U = 1 eV on Ce and 1 eV on Cr)", "starting_structure": "a calculated one from the Alexandria database"}, "values": {"refractive_index_at_long_wavelengths": 1.82, "electronic_permittivity": 3.33, "refractive_index_at_589_nm": 1.85, "refractive_index_at_589_nm_by_polarisation": {"across c": 1.84, "along c": 1.85}, "birefringence_at_long_wavelengths": 0.007, "birefringence_at_589_nm": 0.006, "abbe_number": 56, "onset_of_direct_absorption_at_1_per_μm_eV": 5.66, "onset_above_band_gap_eV": 0.87, "onset_of_direct_absorption_at_10_per_μm_eV": 7.3, "direct_absorption_at_589_nm_per_μm": 0, "efficiency_of_an_ideal_solar_cell_0.5_μm_thick_by_direct_absorption_percent": 0.0}, "ground_state": {"method": "r²SCAN+U", "program": "dft", "energy_above_hull_meV_per_atom": 75, "magnetic_order": "ferromagnetic", "kind_of_order_is_decided_in_this_method": false}, "notes_on_the_results": {"notes": ["Every transition is moved up by 2.71 eV, which makes the least direct gap 4.80 eV, as in HSE06. That is also its band gap.", "The transition across r²SCAN+U's least direct gap, at M, is forbidden or nearly so: its Kane energy 2|p|²/m is under 0.01 eV. No transition at that point up to 3.0 eV higher has a mean Kane energy of 1 eV.", "Direct absorption that is under 1 per μm, but can still matter in a thick piece, begins at the least direct gap of 4.80 eV.", "The polarisations' onsets lie close together: their spread, from where one reaches 1 per μm to where all do, is 0.06 eV.", "Up to 12 eV, the mean ε₂, smoothed by 0.1 eV, has a peak of 5.1 at 9.1 eV.", "The shift exceeds the gap that it corrects, so the strength of the absorption near the edge is uncertain. Where that absorption is strong, the index is uncertain too, even at long wavelengths. In a magnet one shift for all transitions is crude, and those within an ion's own shell, which colour many such crystals, are missing. r²SCAN+U misplaces the f levels of Ce, so the transitions from or to them are unreliable.", "The remaining notes are on the crystal's structure and ground state.", "The crystal's relaxation moved far from the starting structure.", "The crystal's relaxation began in space group P-3m1 with 12 atoms in the primitive cell, and didn't keep that symmetry.", "The magnetic order is undecided, since the lowest states are too close to rank with confidence."]}, "run_times": {"this_property": ["HSE06 single point with band energies (12 atoms, 48 k-points, bands at 3 k-points, spin-polarised): 2.1 min on 16 vCPUs (Intel Xeon).", "r²SCAN+U single point with independent-particle optics, 2 runs (12 atoms, 288 k-points, spin-polarised): 31 s (1 k-point for the optics, 35 empty bands) and 99 s (52 empty bands, k·p interpolation between the k-points) on 16 vCPUs.", "Together these used 69 vCPU-minutes."]}}